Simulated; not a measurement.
{"formula": "Ti2O", "space_group": "P-3m1", "property": "dilute substitutional solute", "of": {"solute": "Te"}, "method": {"name": "r²SCAN supercell, relaxed in a fixed cell and corrected for its strain", "program": "dft", "known_error": "In pure non-magnetic metals, plain r²SCAN missed 22 measured heats of solution by 0.13 eV on average and up to 0.5, 32 changes of volume by 0.6 Å³ and up to 3.8, with transition metals' the worst, and 18 bindings with a vacancy by 0.07 eV and up to 0.2, and all three heats at saturation were 0.3 to 0.7 eV too high; no compound was checked."}, "notes": ["One atom of Te took the place of one of Ti or O in a supercell of 72 atoms that repeats every 9.6 Å, and the atoms were relaxed in the fixed cell. Each of two unlike sites was calculated.", "No site between the atoms was calculated. Each relaxation kept its starting symmetry, so a lower form with less would have been missed. Zero-point motion and the entropy of vibrations are left out.", "The remaining notes are on the crystal's structure and ground state.", "A real form can lie above another if it is made at high pressure or temperature. DFT can also misrank two forms, as r²SCAN puts rutile above anatase, and hcp Co above bcc."], "caution": "Some of these results are doubtful; see the notes after them.", "structure": {"cell": {"a": 2.952, "c": 4.813}, "sites": [["Ti", "2d", "1/3", "2/3", 0.2688], ["O", "1a", 0, 0, 0]], "relaxed_in": "r²SCAN", "starting_structure": "a calculated one from the Materials Project"}, "values": {"replaces": "Ti", "heat_of_solution_from_its_element_eV": 1.8, "chemical_potential_of_the_replaced_atom_for_that_heat_from_its_element_eV": -0.33, "heat_of_solution_at_saturation_eV": 3.16, "change_of_volume_Å3_per_solute_atom": 10.3}, "ground_state": {"method": "r²SCAN", "program": "dft", "energy_above_hull_meV_per_atom": 6, "magnetic_order": "none"}, "notes_on_the_results": {"notes": ["Its heat of solution on Ti is 1.80 eV, counted from trigonal Te (space group P3_121). That is for the growth of the host that favours the solute most, with a chemical potential, counted from the element at 0 K, of −0.33 eV for Ti, in equilibrium with solid TiO from the Materials Project. It would be 4.71 eV on O, in the growth that favours each. So those differences aren't site preferences. In a growth in which the host is poorest in Ti, the Te prefers the site of Ti to that of O by 3.21 eV. In a growth in which the host is poorest in O, the Te prefers the site of Ti to that of O by 2.76 eV. At saturation the heat on Ti is 3.16 eV, with chemical potentials, counted from the elements at 0 K, of −1.36 eV for Te and −0.33 eV for Ti, in equilibrium with solid TiO from the Materials Project and solid Ti₅Te₄ from the Materials Project. The higher that is, the less dissolves.", "Relaxing moves the nearest atoms: 3 O by 0.27 Å outwards on average. By the cell's stress and the host's bulk modulus, each atom of Te would swell the crystal by 10.3 Å³, or 85% of a mean atom's volume. For the fixed cell's strain, 0.05 eV has been taken off its energy there. For so large a misfit, larger cells changed the heats by up to 0.2 eV in our tests. No moment was put on the solute.", "The remaining notes are on the crystal's structure and ground state.", "The crystal lies 6 meV per atom above another structure of this formula, one built by analogy with a form of Ti₆O₂N, in space group Pnnm."]}, "run_times": {"this_property": ["Choice of a supercell: 3 s on 16 vCPUs (AMD EPYC).", "r²SCAN single point, 3 runs (3 atoms, 4,608 k-points): 8 to 10 s each on 4 vCPUs (AMD EPYC), summing to 28 s.", "r²SCAN single point, 4 runs (72 atoms): from 66 s (3×3×3 k-mesh, spin-polarised) to 2.6 min (192 k-points) on 16 vCPUs (AMD EPYC), summing to 6.1 min.", "r²SCAN relaxation in a fixed cell, 4 runs (72 atoms, 3×3×3 k-mesh): from 33 s (5 steps) to 86 s (7 steps) on 16 vCPUs (AMD EPYC), summing to 4.0 min.", "Together these used 2.7 vCPU-hours.", "Its runs, timed or not, include those on the perfect crystal, but not any shared ones behind its elements' energies and its competing phases."]}}